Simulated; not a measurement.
{"formula": "Mg14CoFeO16", "space_group": "P4/mmm", "property": "orbital make-up of the electronic states", "method": {"name": "r²SCAN+U (U = 2.3 eV on Co and 2.5 eV on Fe), with Löwdin's projections of the states", "program": "our DFT code", "known_error": "In our tests on eleven compounds of Cr to Ni, VASP's U, which acts on other orbitals than our DFT code's, gave the d states 1 to 9 points more of the valence edge, in one made the lowest empty state another band's, and moved the d states' centre up by up to 0.4 eV and the anion's p down by up to 0.6 in the five where those were compared, while another choice of orbitals often changes a share by 10 to 60% of itself."}, "notes": ["Our DFT code projects the states on free atoms' orbitals, made orthogonal by Löwdin's method, and our own script averages over energy, so counts and shares are approximate.", "A shell's centre is the mean energy of the middle 80% of its filled states, over all its element's atoms, and its marks are the means around their 10% and 90% points. Its count includes its share of the bonds, so a formally empty shell has one too.", "What a shell has below the lowest energy that is counted, as in the 2s bands of N, O and F, is left out, so its count can be short.", "Energies are from the valence-band top, and states are counted down to −12 eV. A shell may have gaps between its marks, so its centre is a mean and needn't be a level. Weight in a distant band can pull a mark far out, and the centre too.", "The U lowers the filled states of the shell that it acts on and raises the empty ones, so these figures depend on its size.", "The shares of the highest filled and the lowest empty state are means over any states that are degenerate with them. Those within 0.3 eV can differ, since a flatter band nearby can outweigh that state.", "The rest of the states lies in shells that aren't named, such as most elements' outer s, or in no orbital, as between the atoms. Most metals' empty p shells aren't projected on, so their neighbours' counts and shares take in part of that weight.", "The remaining notes are on the crystal's structure and ground state.", "In our tests on oxides, the gap in r²SCAN with a U missed measured ones by 0.5 eV on average, and was about as often too wide as too narrow.", "r²SCAN+U can choose the wrong magnetic order, or give one to a crystal that really has none."], "caution": "The crystal's structure or ground state is in some doubt; see the notes after the results.", "values": {"filled_shells": {"Co 3d": {"electrons_per_atom": 7.2, "centre_eV": -3.45, "lower_mark_eV": -6.2, "upper_mark_eV": -1.2}, "Fe 3d": {"electrons_per_atom": 6.2, "centre_eV": -3.36, "lower_mark_eV": -6.2, "upper_mark_eV": -0.2}, "O 2p": {"electrons_per_atom": 5.5, "centre_eV": -3.87, "lower_mark_eV": -5.9, "upper_mark_eV": -2.4}}, "shares_within_0.3_eV_of_the_valence_band_top_percent": {"Fe 3d": 86, "O 2p": 13, "the rest": 1}, "shares_within_0.3_eV_of_the_conduction_band_bottom_percent": {"Co 3d": 93, "O 2p": 5, "the rest": 2}, "shares_of_the_highest_filled_state_percent": {"Fe 3d": 86, "O 2p": 13, "the rest": 1}, "shares_of_the_lowest_empty_state_percent": {"Co 3d": 93, "O 2p": 4, "the rest": 2}}, "structure": {"cell": {"a": 8.451, "c": 4.203}, "sites": [["Mg", "2e", 0, 0.5, 0.5], ["Mg", "4k", 0.25, 0.25, 0.5], ["Mg", "4l", 0.2495, 0, 0], ["Mg", "4n", 0.2473, 0.5, 0], ["Co", "1b", 0, 0, 0.5], ["Fe", "1d", 0.5, 0.5, 0.5], ["O", "1a", 0, 0, 0], ["O", "1c", 0.5, 0.5, 0], ["O", "2f", 0, 0.5, 0], ["O", "4j", 0.2502, 0.2502, 0], ["O", "4m", 0.2523, 0, 0.5], ["O", "4o", 0.2441, 0.5, 0.5]], "relaxed_in": "r²SCAN+U (U = 2.3 eV on Co and 2.5 eV on Fe)", "starting_structure": "a calculated one from the Materials Project"}, "ground_state": {"method": "r²SCAN+U", "program": "our DFT code", "energy_above_hull_meV_per_atom": 11, "magnetic_order": "antiferromagnetic"}, "notes_on_the_results": {"notes": ["The remaining notes are on the crystal's structure and ground state.", "The lowest calculated mixture of competing phases rests on the fitted energy of Co, with which that metal's compounds are usually off by 0.1 eV for each of its atoms, and seldom by over 0.3. Alloys and other metal-rich compounds of Co are left out in r²SCAN+U, and one of them might lower the mixture.", "The electrons with a U may settle in several states, and this is the lowest that a search found in this cell."]}, "run_times": {"this_property": ["Our DFT code, r²SCAN+U single point with density of states (64 atoms, 3×3×3 k-mesh, 7×7×7 k-mesh for the density of states, spin-polarised): 4.0 min on 16 vCPUs (AMD EPYC)."]}}